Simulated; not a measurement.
{"formula": "Zr2Pd", "space_group": "I4/mmm", "property": "surface energy and work function", "of": {"face": "(0 0 1)", "terminations": ["Pd, with Zr at 1.69 Å beneath it as cut", "Zr, with Zr at 2.02 Å beneath it as cut"]}, "method": {"name": "r²SCAN on a slab", "program": "our DFT code", "known_error": "In our r²SCAN tests, work functions were 0.2 eV too low on average and up to 0.7 (37 faces of 16 crystals), and five elements' mean surface energies within 21% of measurement; compounds' are untested."}, "notes": ["The surface stress is rough: in our test on one face of a metal, it went from 0.8 to 1.9 N/m with the mesh and the thickness.", "The cut breaks 36.0 Zr–Pd (2.90 Å) and 9.0 Zr–Zr (3.38 Å) bonds per nm², for the two new faces together.", "The slab's two sides differ, so its energy and stress are their means, and any pair of numbers is in the order of the terminations.", "The slab is bare and stoichiometric. A learned potential (PET-OMat) chose its cut and starting positions, from which r²SCAN relaxed it, with its middle held. A reconstruction may have been missed, and no other thickness was tried."], "caution": "The crystal's structure or ground state is in some doubt; see the notes after the results.", "structure": {"cell": {"a": 3.333, "c": 10.812}, "sites": [["Zr", "4e", 0, 0, 0.3436], ["Pd", "2a", 0, 0, 0]], "relaxed_in": "r²SCAN", "starting_structure": "a measured one from the Crystallography Open Database", "slab": {"atoms": 9, "thickness_A": 16.2, "surface_cell": {"a": 3.33, "b": 3.33, "gamma": 90.0}}}, "values": {"mean_surface_energy_J_per_m2": 1.76, "work_function_eV": [4.5, 3.64], "mean_tensile_surface_stress_averaged_over_directions_N_per_m": 1.1, "outer_atoms_move_out_from_slab_middle_A": [{"Pd": -0.26}, {"Zr": -0.05}]}, "ground_state": {"method": "r²SCAN", "program": "our DFT code", "energy_above_hull_meV_per_atom": 0, "magnetic_order": "none"}, "notes_on_the_results": {"notes": ["Another cut of this face gives 1.67 J/m².", "The remaining notes are on the crystal's structure and ground state.", "Only estimates put some other structures of this formula higher, so one may still be lower. They rest partly on a stored DFT result in VASP's r²SCAN, shifted by a fit to the scale of our DFT code's r²SCAN, and partly on a structure that a learned potential relaxed, and DFT didn't."]}, "run_times": {"this_property": ["The learned potential PET-OMat, first guess at the structure, which DFT may not use (3 atoms): 8 s on 4 vCPUs (AMD EPYC).", "The learned potential PET-OMat, screening and relaxations of candidate slabs, 3 runs (at most 112 atoms): from 29 s (1 face) to 2.0 min (13 faces) on 16 vCPUs (AMD EPYC), summing to 3.0 min.", "Our DFT code, r²SCAN relaxation in a fixed cell, 4 runs (cell with vacuum): from 27 s (18 atoms, 64 k-points, 4 steps) to 1.9 min (15 atoms, 121 k-points, 8 steps) on 16 vCPUs, summing to 4.2 min.", "Our DFT code, r²SCAN relaxation in a fixed cell (9 atoms, 121 k-points, cell with vacuum, 4 steps): 27 s on 4 vCPUs (AMD EPYC).", "Our DFT code, r²SCAN single point, 6 runs: from 10 s (6 atoms, 12×12×12 k-mesh) to 68 s (15 atoms, 170 k-points, cell with vacuum) on 16 vCPUs (AMD EPYC), summing to 3.7 min.", "Our DFT code, r²SCAN single point, 4 runs: from 24 s (9 atoms, 289 k-points, cell with vacuum) to 47 s (3 atoms, 3,672 k-points) on 4 vCPUs (AMD EPYC), summing to 2.4 min.", "Together these used 3.1 vCPU-hours.", "These runs were for 5 cuts of its faces together."]}}